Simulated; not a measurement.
{"formula": "C11H11ClN5O7Re", "space_group": "P-1", "property": "orbital make-up of the electronic states", "method": {"name": "r²SCAN+rVV10, with Löwdin's projections of the states", "program": "our DFT code", "known_error": "In our tests on 61 crystals, our DFT code and VASP agreed within 0.05 eV on a centre and 1 point on a share nine times in ten, but another choice of orbitals often changes a share by 10 to 60% of itself, and typically moves a centre by 0.1 eV, or by 0.3 for an early metal's d and 0.7 for a metal's p."}, "notes": ["Our DFT code projects the states on free atoms' orbitals, made orthogonal by Löwdin's method, and our own script averages over energy, so counts and shares are approximate.", "A shell's centre is the mean energy of the middle 80% of its filled states, over all its element's atoms, and its marks are the means around their 10% and 90% points. Its count includes its share of the bonds, so a formally empty shell has one too.", "Energies are from the valence-band top, and states are counted down to −12 eV. A shell may have gaps between its marks, so its centre is a mean and needn't be a level. Weight in a distant band can pull a mark far out, and the centre too.", "The shares of the highest filled and the lowest empty state are means over any states that are degenerate with them. Those within 0.3 eV can differ, since a flatter band nearby can outweigh that state.", "The rest of the states lies in shells that aren't named, such as most elements' outer s, or in no orbital, as between the atoms. Most metals' empty p shells aren't projected on, so their neighbours' counts and shares take in part of that weight.", "These states are calculated without spin–orbit coupling, which would split Re 5d.", "The remaining notes are on the crystal's structure and ground state.", "In a crystal of molecules, the gap in r²SCAN+rVV10 was typically 35 to 45% narrower than by G₀W₀ in our tests."], "caution": "Some of these results are doubtful; see the notes after them.", "structure": {"cell": {"a": 7.869, "b": 10.377, "c": 10.432, "alpha": 87.9, "beta": 95.94, "gamma": 109.37}, "sites": [["Re", "2i", 0.1412, 0.3553, 0.1898], ["C", "2i", 0.0552, 0.8112, 0.5642], ["C", "2i", 0.1154, 0.5256, 0.2302], ["C", "2i", 0.0938, 0.6941, 0.9038], ["C", "2i", 0.1065, 0.9367, 0.1335], ["C", "2i", 0.1604, 0.8911, 0.4669], ["C", "2i", 0.2461, 0.4285, 0.0344], ["C", "2i", 0.2828, -0.0052, 0.1032], ["C", "2i", 0.3215, 0.1352, 0.1164], ["C", "2i", 0.3227, 0.4885, 0.6115], ["C", "2i", 0.369, 0.6163, 0.5544], ["C", "2i", 0.4561, 0.3143, 0.3911], ["O", "2i", 0.0952, 0.6274, 0.2542], ["O", "2i", 0.2238, 0.1619, 0.6536], ["O", "2i", 0.2357, 0.723, 0.9593], ["O", "2i", 0.3043, 0.466, 0.9376], ["O", "2i", 0.3098, -0.0025, 0.7832], ["O", "2i", 0.4646, 0.2336, 0.8194], ["O", "2i", 0.5027, 0.1272, 0.6322], ["N", "2i", 0.0251, 0.2533, 0.3561], ["N", "2i", 0.0485, 0.0388, 0.1634], ["N", "2i", 0.1778, 0.1612, 0.153], ["N", "2i", 0.3994, 0.3946, 0.3059], ["N", "2i", 0.464, 0.4859, 0.6936], ["H", "2i", 0.0192, 0.8319, 0.1371], ["H", "2i", 0.0783, 0.9674, 0.8161], ["H", "2i", 0.1058, 0.9715, 0.433], ["H", "2i", 0.1561, 0.827, 0.3854], ["H", "2i", 0.2029, 0.4, 0.6001], ["H", "2i", 0.3004, 0.9365, 0.5077], ["H", "2i", 0.2905, 0.6534, 0.4808], ["H", "2i", 0.3707, 0.9427, 0.0757], ["H", "2i", 0.369, 0.2124, 0.41], ["H", "2i", 0.4441, 0.2178, 0.1014], ["H", "2i", 0.475, 0.4069, 0.7512], ["Cl", "2i", 0.3763, 0.1307, 0.7216]], "relaxed_in": "r²SCAN+rVV10", "starting_structure": "a measured one from the Crystallography Open Database"}, "values": {"filled_shells": {"Re 5d": {"electrons_per_atom": 5.8, "centre_eV": -2.28, "lower_mark_eV": -7.7, "upper_mark_eV": -0.1}, "C 2p": {"electrons_per_atom": 2.6, "centre_eV": -5.09, "lower_mark_eV": -8.9, "upper_mark_eV": -1.1}, "O 2p": {"electrons_per_atom": 4.6, "centre_eV": -4.54, "lower_mark_eV": -8.4, "upper_mark_eV": -1.3}, "N 2p": {"electrons_per_atom": 3.4, "centre_eV": -5.49, "lower_mark_eV": -10.2, "upper_mark_eV": -1.4}, "H 1s": {"electrons_per_atom": 0.6, "centre_eV": -6.7, "lower_mark_eV": -10.3, "upper_mark_eV": -4.2}, "Cl 3p": {"electrons_per_atom": 1.4, "centre_eV": -8.25, "lower_mark_eV": -8.4, "upper_mark_eV": -6.5}}, "shares_within_0.3_eV_of_the_valence_band_top_percent": {"Re 5d": 45, "C 2p": 27, "O 2p": 17, "N 2p": 9, "the rest": 1}, "shares_within_0.3_eV_of_the_conduction_band_bottom_percent": {"C 2p": 55, "O 2p": 17, "N 2p": 11, "Re 5d": 5, "H 1s": 3, "the rest": 9}, "shares_of_the_highest_filled_state_percent": {"Re 5d": 44, "C 2p": 28, "O 2p": 17, "N 2p": 10, "the rest": 1}, "shares_of_the_lowest_empty_state_percent": {"C 2p": 54, "O 2p": 17, "N 2p": 10, "Re 5d": 6, "H 1s": 4, "the rest": 10}}, "ground_state": {"method": "r²SCAN+rVV10", "program": "our DFT code", "energy_above_hull_meV_per_atom": 465, "magnetic_order": "none"}, "notes_on_the_results": {"notes": ["What a shell has below the lowest energy that is counted, as in the 2s bands of N, O and F, is left out, so its count can be short. That limit may run through a band here, so the marks and centres of N 2p and H 1s may depend on it.", "The remaining notes are on the crystal's structure and ground state.", "Its volume ends 9% smaller than in the measured structure from which it began. The calculation leaves out thermal and zero-point expansion."]}, "run_times": {"this_property": ["Our DFT code, r²SCAN+rVV10 single point with density of states (72 atoms, 36 k-points, 288-point k-mesh for the density of states): 6.1 min on 16 vCPUs (Intel Xeon)."]}}